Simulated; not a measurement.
{"formula": "Y4Ni2AlGe4", "space_group": "C2/m", "property": "Bader charges", "method": {"name": "r²SCAN, with Bader's analysis of the density", "program": "our DFT code", "known_error": "In our tests on over 100 crystals, our DFT code's and VASP's mean charges of an element differed by 0.01 e in the median, and by about 0.3 e at most, in perchlorates, where our DFT code's match a calculation with all the electrons."}, "notes": ["Sites are numbered by element in the order of the structure's list, and are given only where an element's atoms differ by 0.05 e or more.", "A Bader charge is not an oxidation state: in a salt it's usually smaller, and in an alloy it also counts how the atoms share the space.", "Our own script averages the atoms' charges, and gives any maximum of the density on a bond between two like atoms of a non-metal or metalloid to those atoms.", "Electrons between the atoms, as in an electride, count as an atom's unless the density has a maximum there."], "values": {"mean_charges_e": {"Y": 1.6, "Ni": -0.6, "Al": -0.03, "Ge": -1.29}, "charges_of_unlike_sites_e": {"Ge1": -1.41, "Ge2": -1.18}, "mean_basin_volumes_Å3": {"Y": 15.7, "Ni": 15.9, "Al": 22.1, "Ge": 24.0}}, "structure": {"cell": {"a": 15.248, "b": 4.237, "c": 6.931, "beta": 108.41}, "sites": [["Y", "4i", 0.3467, 0, 0.0601], ["Y", "4i", 0.4079, 0, 0.6091], ["Ni", "4i", 0.2157, 0, 0.6506], ["Al", "2a", 0, 0, 0], ["Ge", "4i", 0.0627, 0, 0.6691], ["Ge", "4i", 0.2032, 0, 0.2739]], "relaxed_in": "r²SCAN", "starting_structure": "a calculated one from the Open Quantum Materials Database"}, "ground_state": {"method": "r²SCAN", "program": "our DFT code", "energy_above_hull_meV_per_atom": 45, "magnetic_order": "none"}, "run_times": {"this_property": ["Our DFT code, r²SCAN single point with Bader charges (11 atoms, 432 k-points): 20 s on 16 vCPUs (Intel Xeon)."]}}